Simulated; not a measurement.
{"formula": "NaLaGa4S8", "space_group": "Fddd", "property": "point defect", "of": {"defect": "interstitial H"}, "method": {"name": "HSE06 supercell at one k-point, with the atoms held where r²SCAN left them after a search in PBEsol, and corrected for its size", "program": "VASP 6.6.1, with our DFT code for the band gap and the permittivities, and pydefect 0.10.1 for the correction", "known_error": "Hydrogen's levels were 0.09 eV from measured ones on average in eight semiconductors, though in wide gaps it came out deep where a shallow state is also seen."}, "notes": ["Charges from +1 to −1 were calculated, in a supercell of 56 atoms whose images lie 11.9 Å apart. There, at one mean-value k-point, away from Γ, VASP relaxed eleven defect structures with PBEsol, and then, with r²SCAN, the best at each charge that the defect held. A relaxation stops, often at its first step in the second functional, once it is predicted to gain under 4 meV more in the first or 8 meV in the second, and that gain is counted. One that runs out of steps may have up to 50 meV left. The size correction (after Kumagai and Oba) uses a static permittivity of 9.1 to 11.0 by axis.", "Only its likeliest places were calculated, so a lower one may have been missed. Only the nearest neighbours are listed, so longer bonds may be left out.", "The remaining notes are on the crystal's structure and ground state.", "The gap in r²SCAN is typically 20 to 30% too narrow, by our tests."], "caution": "Some of these results are doubtful; see the notes after them.", "structure": {"origin_choice": 2, "cell": {"a": 12.205, "b": 20.365, "c": 20.518}, "sites": [["Na", "16g", 0.125, 0.125, 0.3719], ["La", "8a", 0.125, 0.125, 0.125], ["La", "8b", 0.125, 0.125, 0.625], ["Ga", "32h", 0.0855, 0.3047, 0.2501], ["Ga", "32h", 0.1244, 0.2612, 0.7522], ["S", "32h", 0.0034, 0.3438, 0.4974], ["S", "32h", 0.0022, 0.0016, 0.0838], ["S", "32h", 0.0042, 0.0019, 0.5834], ["S", "32h", 0.0149, 0.0802, 0.751]], "relaxed_in": "r²SCAN", "starting_structure": "a calculated one from the Materials Project"}, "values": {"host_band_gap_eV": 3.22, "stable_charges": [1, -1], "transition_levels": [{"charges": "+1/-1", "above_valence_band_eV": 2.2, "below_conduction_band_eV": 1.02}]}, "ground_state": {"method": "r²SCAN", "program": "our DFT code", "energy_above_hull_meV_per_atom": 0, "magnetic_order": "none"}, "notes_on_the_results": {"notes": ["VASP then ran HSE06 on four of the defect's structures and on the perfect cell, with the atoms held. Those are the states that were stable in r²SCAN or might become so, and the hybrid hasn't tested any other charge. The valence-band top is the perfect cell's highest level, moved by r²SCAN's step from its k-point to the true top, and the gap of 3.2 eV is HSE06's by our DFT code.", "As the Fermi level rises through the gap, the defect's charge goes from +1 to −1. (+1/−1) lies 2.20 eV above the valence-band top and 1.02 eV below the conduction-band bottom. It takes more than one electron at once (negative U), and there the charge 0 lies 0.93 eV higher by a hydrogen-like estimate.", "Counting from the valence-band top, the study from r²SCAN's energies, in the same gap, has (+1/−1) at 2.11 eV.", "At a charge of +1, it has 1 S at 1.33 Å. At a charge of −1, it has 2 La at 2.56 to 2.73 Å, 2 Ga at 2.98 Å and 3 S at 3.12 Å.", "Much of the conduction-band bottom lies on La, whose 4f levels r²SCAN misplaces, so the defect's levels are less sure than usual.", "HSE06 often makes so wide a gap too narrow, by a few tenths of an eV or, in the widest, by over 2 eV, so levels may lie further from one edge or both than is given, and one just inside the true gap may be missed."]}, "run_times": {"this_property": ["Our DFT code, r²SCAN single point (56 atoms, 2×2×2 k-mesh): 27 s on 4 vCPUs (AMD EPYC).", "Our DFT code, HSE06 single point (56 atoms, 4 k-points): 2.7 min on 32 vCPUs (Intel Xeon).", "Our DFT code, r²SCAN single point with band energies (56 atoms, 3×3×3 k-mesh, bands at 4 k-points): 14 s on 16 vCPUs (AMD EPYC).", "Our DFT code, r²SCAN DFPT Γ-point phonons, permittivity and Born charges with their ground state (56 atoms, 16 k-points, further k-points of its own for the field's response): 8.1 min on 16 vCPUs (AMD EPYC).", "pydefect, finite-size charge corrections, 19 runs: 1 to 3 s each on 4 vCPUs (AMD EPYC), summing to 46 s.", "Its runs, timed or not, include those on the perfect crystal, and the semilocal search for the defect's structures."]}}